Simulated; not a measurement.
{"formula": "Ba2Ag2Te3", "space_group": "C2/m", "property": "band gap under pressure", "method": {"name": "r²SCAN+rVV10, from cells of slightly less and more volume with the shape and atoms relaxed, at 0 K", "program": "dft", "known_error": "In our tests of r²SCAN on nine mostly stiff crystals without moments, the gap's dE/d ln V was on average 1.0 eV from the measured one and its dE/dP 7 meV per GPa, though a soft crystal's error per GPa can be many times that."}, "notes": ["The slopes leave out spin–orbit coupling, which can change them.", "The remaining notes are on the crystal's structure and ground state.", "r²SCAN+rVV10 puts Cu's and Ag's filled d levels too high, so such a compound's gap is typically 0.6 to 1.1 eV too narrow, and can close.", "With spin–orbit coupling a gap in r²SCAN+rVV10 is usually too narrow, so it needn't be nearer the real one than the gap without."], "structure": {"cell": {"a": 17.204, "b": 4.632, "c": 13.593, "beta": 121.32}, "sites": [["Ag", "4i", 0.0344, 0, 0.3298], ["Ag", "4i", 0.4115, 0, 0.3265], ["Ba", "4i", 0.2612, 0, 0.6545], ["Ba", "4i", 0.4036, 0, 0.0472], ["Te", "4i", 0.0887, 0, 0.1617], ["Te", "4i", 0.1653, 0, 0.821], ["Te", "4i", 0.3921, 0, 0.5261]], "relaxed_in": "r²SCAN+rVV10", "starting_structure": "a calculated one from the Alexandria database"}, "values": {"gap_slope_with_pressure_meV_per_GPa": -52.5, "gap_slope_with_log_volume_eV": 1.99, "least_direct_gap_slope_with_log_volume_eV": 1.52, "hydrostatic_bulk_modulus_GPa": 37.8}, "ground_state": {"method": "r²SCAN+rVV10", "program": "dft", "energy_above_hull_meV_per_atom": 32, "band_gap_eV": 1.53, "band_gap_with_spin_orbit_eV": 1.37, "magnetic_order": "none"}, "notes_on_the_results": {"notes": ["With 2% less and more volume (steps of 0.02 in ln V), and the shape and atoms relaxed, the pressure changes by +0.79 and −0.72 GPa, which is a bulk modulus of 37.8 GPa. Each 1% of volume changes a by 0.38%, b by 0.30% and c by 0.35%, and the angles too.", "The r²SCAN+rVV10 gap changes by −41 meV when squeezed and by +38 meV when stretched, so dE/d ln V is 1.99 eV and dE/dP is −52.5 meV per GPa.", "The least direct gap changes by −32 meV when squeezed and by +29 meV when stretched, so its dE/d ln V is 1.52 eV and its dE/dP is −40.3 meV per GPa."]}, "run_times": {"this_property": ["r²SCAN+rVV10 relaxation in a fixed cell, 7 runs (14 atoms, 108 k-points): from 15 s (3 steps) to 41 s (4 steps) on 16 vCPUs, summing to 3.7 min.", "r²SCAN+rVV10 single point with band energies, 3 runs (14 atoms, 20 k-points, bands at 40 k-points): 8 to 17 s each on 16 vCPUs, summing to 39 s.", "Together these used 70 vCPU-minutes."]}}